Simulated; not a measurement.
{"formula": "Sr2ZnS3", "space_group": "Pnma", "property": "band gap under pressure", "method": {"name": "r²SCAN, from cells of slightly less and more volume with the shape and atoms relaxed, at 0 K", "program": "dft", "known_error": "In our tests of r²SCAN on nine mostly stiff crystals without moments, the gap's dE/d ln V was on average 1.0 eV from the measured one and its dE/dP 7 meV per GPa, though a soft crystal's error per GPa can be many times that."}, "notes": ["The remaining notes are on the crystal's structure and ground state.", "The gap in r²SCAN is typically 20 to 30% too narrow, by our tests."], "values": {"gap_slope_with_pressure_meV_per_GPa": -35.5, "gap_slope_with_log_volume_eV": 1.86, "least_direct_gap_slope_with_log_volume_eV": 1.86, "hydrostatic_bulk_modulus_GPa": 52.3}, "structure": {"cell": {"a": 8.481, "b": 4.072, "c": 16.438}, "sites": [["Sr", "4c", 0.0804, 0.25, 0.2149], ["Sr", "4c", 0.2424, 0.25, 0.9579], ["Zn", "4c", 0.128, 0.25, 0.6338], ["S", "4c", 0.0061, 0.25, 0.4006], ["S", "4c", 0.1812, 0.25, 0.7737], ["S", "4c", 0.3737, 0.25, 0.5719]], "relaxed_in": "r²SCAN", "starting_structure": "a calculated one from the Materials Project"}, "ground_state": {"method": "r²SCAN", "program": "dft", "energy_above_hull_meV_per_atom": 36, "band_gap_eV": 2.8, "magnetic_order": "none"}, "notes_on_the_results": {"notes": ["With 2% less and more volume (steps of 0.02 in ln V), and the shape and atoms relaxed, the pressure changes by +1.10 and −0.99 GPa, which is a bulk modulus of 52.3 GPa. Each 1% of volume changes a by 0.38%, b by 0.29% and c by 0.34%.", "The r²SCAN gap changes by −39 meV when squeezed and by +35 meV when stretched, so dE/d ln V is 1.86 eV and dE/dP is −35.5 meV per GPa.", "The gap stays direct, so the least direct gap has nearly the same slope."]}, "run_times": {"this_property": ["r²SCAN relaxation in a fixed cell, 6 runs (24 atoms, 80 k-points): from 14 s (1 step) to 40 s (5 steps) on 16 vCPUs (AMD EPYC), summing to 2.8 min.", "r²SCAN single point with band energies, 3 runs (24 atoms, 16 k-points, bands at 44 k-points): 14 to 17 s each on 16 vCPUs (AMD EPYC), summing to 46 s.", "Together these used 57 vCPU-minutes."]}}